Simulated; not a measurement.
{"material": "amorphous Al₄₉Si₃₄La₁₇ oxynitride with 8% N", "family": "silicate glasses and oxynitrides", "design": {"base": "Al", "second": "Si", "second_percent": 34, "third": "La", "third_percent": 17, "fourth": null, "fourth_percent": 0, "nitrogen": 8}, "nominal_atomic_percent": {"Al": 18.8, "La": 6.52, "N": 4.93, "O": 56.69, "Si": 13.05}, "method": "One cell of this glass, which learned potentials quenched from the melt and DFT then relaxed. One cell's values scatter about the glass's. Springs kept the hot anions from pairing. So fast a quench leaves more disorder than a real glass has, and the composition may really crystallise or unmix. VASP then calculated the cells in r²SCAN+rVV10 at one k-point, without spin. A learned potential proposes how the ions follow a strain or a field, and directions in which it slides are pinned. That can leave one cell's modulus a fifth too high. The moduli are Voigt's averages, an upper bound. Neighbours are counted within 1.32 times the cation's usual distance to its three nearest anions, and their means are over the cations. The mean bond length averages each kind of bond's median. The formation energy is from the elements' crystals and molecules, with no correction. The electrons' responses are plain r²SCAN's. The spectrum is of independent electrons on a finer mesh, with the empty bands raised by HSE06's shift. Tauc's line is fitted where α is 30,000 to 200,000 per cm, and no gap is given where it ends well below the cells' lowest transitions. The index is at 633 nm, from ε∞ in a finite field, with that spectrum's dispersion.", "check_against_measurements": {"summary": "Against measurements on dense films and bulk glasses of oxides and oxynitrides, this method's mean error, and its root-mean-square error in a change, were: density 1% low and 5% (45 cases); Young's modulus 18% low and 21% (29 cases); index 1% high and 3% (34 cases); dielectric constant κ 3% low and 37% (76 cases); Tauc gap 13% low and 23% (31 cases, and 1 with no value). Over amorphous materials of all sorts, they were 1% high and 2% for 50 bond lengths, and 1% high and 13% for 53 coordination numbers. No formation energy or thermal conductivity was compared.", "properties": {"density": {"bar": "met", "least_change_taken_as_resolved": "12%"}, "Young's modulus": {"bar": "missed, with an error in a change of 21% (23% among films), against a bar of 11% and 64% for predicting no change", "least_change_taken_as_resolved": "26%"}, "refractive index": {"bar": "missed, with an error in a change of 4.1% among films, against a bar of 3.5% and 19% for predicting no change", "least_change_taken_as_resolved": "7%"}, "dielectric constant κ": {"bar": "missed, with an error in a change of 37% (45% among films), against a bar of 15% and 90% for predicting no change", "least_change_taken_as_resolved": "57%"}, "Tauc gap": {"bar": "missed, with an error in a change of 23%, against a bar of 9% and 39% for predicting no change", "least_change_taken_as_resolved": "26%"}, "mean bond length": {"bar": "missed, with an error in a change of 2.7% among films, against a bar of 2% and 22% for predicting no change", "least_change_taken_as_resolved": "4%"}, "mean coordination number": {"bar": "missed, with an error in a change of 13% (15% among films), against a bar of 10% and 69% for predicting no change", "least_change_taken_as_resolved": "17%"}}}, "atoms_in_the_cell": {"Al": 19, "La": 6, "N": 5, "O": 56, "Si": 13}, "density_g_per_cm3": 3.568, "youngs_modulus_gpa": 106.09, "mean_coordination": 4.711, "mean_bond_length_angstrom": 1.941, "formation_energy_ev_per_atom": -3.052, "bulk_modulus_gpa": 91.919, "shear_modulus_gpa": 40.565, "failures": [], "structure_from_the_learned_potential": {"cubic_cell_side_angstrom": 10.773, "positions_angstrom": {"Al": [[0.223, 1.18, 2.817], [0.372, 4.924, 10.145], [6.333, 1.474, 2.25], [3.814, 4.111, 5.768], [7.699, 4.264, 3.283], [6.91, 7.143, 3.719], [4.772, 1.627, 7.433], [0.462, 8.955, 3.522], [6.889, 8.541, 8.773], [1.18, 5.242, 5.36], [5.206, 5.554, 8.558], [2.011, 3.331, 8.116], [8.802, 9.649, 6.383], [8.535, 4.97, 6.064], [3.335, 9.527, 7.484], [9.738, 2.619, 8.223], [6.65, 2.691, 5.553], [7.518, 0.709, 7.753], [3.352, 9.418, 10.51]], "La": [[7.462, 3.417, 10.438], [5.471, 10.045, 4.913], [2.0, 1.87, 0.237], [1.488, 0.84, 6.148], [0.392, 8.241, 8.711], [9.253, 6.921, 1.52]], "N": [[9.339, 0.584, 6.642], [10.414, 7.415, 3.707], [3.85, 8.36, 6.164], [1.39, 4.695, 3.588], [3.419, 5.824, 1.75]], "O": [[9.917, 10.305, 3.311], [4.802, 1.187, 3.232], [6.321, 9.521, 10.109], [8.303, 1.802, 8.839], [7.964, 1.969, 4.554], [4.55, 5.625, 6.804], [10.278, 5.589, 5.857], [7.21, 0.091, 2.804], [2.061, 0.923, 2.969], [6.426, 1.139, 6.407], [9.201, 3.197, 6.488], [5.838, 7.289, 7.966], [1.61, 6.574, 10.335], [8.43, 7.739, 8.915], [1.684, 9.993, 10.381], [4.131, 0.177, 0.064], [5.8, 0.905, 8.765], [0.12, 0.528, 1.088], [9.907, 3.645, 9.657], [9.454, 4.324, 3.238], [10.139, 8.85, 0.032], [0.647, 2.239, 7.872], [7.955, 8.4, 2.798], [4.132, 6.02, 9.814], [3.023, 7.771, 3.601], [3.996, 0.185, 6.634], [10.331, 6.07, 9.006], [2.156, 4.253, 6.568], [6.001, 7.537, 5.241], [3.086, 2.412, 4.895], [0.057, 5.114, 1.138], [3.798, 8.887, 8.974], [5.945, 4.103, 9.034], [1.592, 9.389, 4.833], [6.369, 1.251, 0.508], [1.8, 3.896, 9.778], [1.737, 6.839, 5.778], [8.117, 5.706, 10.434], [3.962, 4.912, 4.217], [3.569, 8.015, 0.826], [7.432, 9.7, 7.558], [6.918, 3.097, 2.254], [5.44, 7.794, 2.77], [7.189, 4.289, 5.037], [8.096, 5.344, 7.716], [7.342, 5.838, 2.63], [3.304, 2.196, 8.241], [3.267, 3.14, 2.276], [7.846, 9.666, 4.926], [1.167, 9.04, 1.962], [9.873, 8.258, 6.377], [8.236, 6.577, 5.086], [0.386, 2.74, 1.952], [10.62, 1.771, 4.514], [5.107, 3.082, 6.349], [1.612, 9.798, 7.518]], "Si": [[3.094, 6.432, 0.151], [8.685, 6.131, 8.982], [5.048, 7.169, 6.471], [8.31, 9.861, 3.373], [3.304, 1.892, 3.394], [3.976, 7.351, 2.372], [9.282, 1.816, 5.477], [0.491, 9.763, 0.719], [5.677, 0.223, 10.253], [2.982, 4.679, 2.946], [9.784, 7.083, 5.179], [0.12, 4.237, 2.537], [2.522, 8.053, 5.122]]}}, "structure_relaxed_by_dft": {"cubic_cell_side_angstrom": 10.76, "positions_angstrom": {"Al": [[0.231, 1.191, 2.808], [0.38, 4.934, 10.135], [6.322, 1.474, 2.261], [3.813, 4.096, 5.748], [7.683, 4.273, 3.271], [6.899, 7.144, 3.714], [4.776, 1.627, 7.43], [0.473, 8.951, 3.517], [6.871, 8.528, 8.776], [1.181, 5.241, 5.353], [5.209, 5.525, 8.54], [2.018, 3.343, 8.1], [8.778, 9.611, 6.383], [8.521, 4.959, 6.05], [3.349, 9.527, 7.485], [9.722, 2.64, 8.224], [6.651, 2.687, 5.56], [7.509, 0.697, 7.762], [3.346, 9.411, 10.5]], "La": [[7.446, 3.399, 10.431], [5.474, 10.028, 4.901], [1.998, 1.86, 0.191], [1.484, 0.851, 6.157], [0.385, 8.232, 8.691], [9.221, 6.922, 1.498]], "N": [[9.33, 0.557, 6.631], [10.409, 7.41, 3.696], [3.847, 8.348, 6.166], [1.392, 4.701, 3.583], [3.414, 5.822, 1.743]], "O": [[9.908, 10.298, 3.296], [4.794, 1.185, 3.234], [6.336, 9.509, 10.127], [8.309, 1.788, 8.838], [7.942, 1.944, 4.553], [4.546, 5.606, 6.794], [10.261, 5.568, 5.839], [7.184, 0.082, 2.814], [2.056, 0.911, 2.971], [6.424, 1.141, 6.422], [9.168, 3.179, 6.485], [5.838, 7.266, 7.96], [1.616, 6.569, 10.295], [8.418, 7.731, 8.908], [1.676, 9.976, 10.354], [4.118, 0.186, 0.074], [5.791, 0.896, 8.765], [0.114, 0.541, 1.074], [9.896, 3.656, 9.657], [9.434, 4.322, 3.213], [10.119, 8.836, 0.04], [0.641, 2.26, 7.869], [7.939, 8.393, 2.785], [4.151, 6.021, 9.798], [3.001, 7.757, 3.598], [4.004, 0.183, 6.618], [10.317, 6.063, 8.99], [2.161, 4.253, 6.554], [5.995, 7.525, 5.237], [3.077, 2.42, 4.887], [0.072, 5.133, 1.136], [3.835, 8.895, 8.969], [5.913, 4.052, 9.015], [1.589, 9.389, 4.841], [6.373, 1.247, 0.522], [1.804, 3.903, 9.764], [1.736, 6.834, 5.793], [8.1, 5.69, 10.419], [3.972, 4.913, 4.208], [3.564, 8.012, 0.823], [7.396, 9.678, 7.544], [6.911, 3.095, 2.253], [5.42, 7.809, 2.784], [7.183, 4.279, 5.022], [8.078, 5.332, 7.702], [7.314, 5.842, 2.62], [3.286, 2.176, 8.223], [3.265, 3.137, 2.267], [7.841, 9.634, 4.918], [1.18, 9.052, 1.96], [9.86, 8.227, 6.385], [8.224, 6.567, 5.069], [0.406, 2.747, 1.943], [10.601, 1.771, 4.506], [5.099, 3.072, 6.334], [1.627, 9.794, 7.528]], "Si": [[3.1, 6.424, 0.142], [8.67, 6.122, 8.965], [5.042, 7.152, 6.469], [8.303, 9.85, 3.365], [3.293, 1.891, 3.385], [3.962, 7.35, 2.368], [9.264, 1.792, 5.475], [0.486, 9.758, 0.715], [5.673, 0.22, 10.256], [2.983, 4.678, 2.943], [9.775, 7.07, 5.165], [0.126, 4.244, 2.53], [2.521, 8.047, 5.126]]}}, "run_times": ["melt and quench on the learned potential PET-MAD-S 1.6 (with VASP's single points, to correct its pressure), 6 runs (99 to 104 atoms): 6,514 to 7,667 s each on 4 vCPUs (AMD EPYC).", "r²SCAN+rVV10 relaxation in VASP, 6 runs (99 to 104 atoms): 409 to 1,171 s each on 16 vCPUs (AMD EPYC).", "r²SCAN response to a field in VASP, 4 runs (99 atoms): 921 to 2,115 s each on 16 vCPUs (AMD EPYC, Intel Xeon).", "r²SCAN response to a field in VASP (again, by damped steps, as the Born charges had missed their sum rule) (99 atoms): 6,029 s on 16 vCPUs (AMD EPYC).", "r²SCAN+rVV10 force constants in VASP, 4 runs (99 atoms): 724 to 878 s each on 16 vCPUs (AMD EPYC).", "r²SCAN+rVV10 elastic constants in VASP, 6 runs (99 to 104 atoms): 847 to 1,632 s each on 16 vCPUs (AMD EPYC, Intel Xeon).", "HSE06 levels in VASP, 4 runs (99 atoms): 132 to 243 s each on 16 vCPUs (AMD EPYC, Intel Xeon).", "r²SCAN optical spectrum in VASP, 4 runs (99 atoms): 484 to 870 s each on 16 vCPUs (AMD EPYC)."]}